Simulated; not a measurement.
{"series": "Wet etching by oxalic acid, with 3 further water molecules: M(OH)₃–OM(OH)₃", "what_changes": "the element M", "about": "These values are gathered from the members' own records, and the series may have further members that aren't given here. A pair of members is compared in the methods that have both. The methods disagree on it if two put it in opposite orders, each by more than any stated margin, and it's otherwise too close to tell if one is within that margin. Signs are counted likewise. A percentage is null where the mean size is within the margin. Agreement between methods doesn't show that they're right.", "quantities": [{"quantity": "the free-energy barrier at 25 °C, in kJ/mol, as the largest rise from the separate reactants, their complex or an intermediate", "methods_and_checks": ["Each cluster is a free molecule, whose name gives the bond that breaks after a dash, or as atoms 1 and 2 of its SMILES, and one step's rate isn't a film's etch rate. The functionals' values are def2-TZVPD single points by PySCF 2.15.1, in SMD water unless another continuum is named, on B3LYP-D4's structures, which a learned potential proposed, and with B3LYP-D4's vibrations. Any CCSD(T) is Psi4 1.11's DLPNO, with MP2's correction to the basis limit and ωB97M-V's solvation. The separate reactants are the cluster alone, and the etchant with its waters, each at 1 mol/L but for water, which is pure. Every method's barrier is along the path whose top is the lowest found by ωB97M-V, though it may start from a minimum beside that path, and every method's highest free energy is on that same path, which needn't be the lowest by the other methods. These calculations missed their check against measurements. ωB97M-V's barriers are 13 kJ/mol (17%) off on average for molecules in water, and order 49 of 53 clearly different pairs rightly, but its differences are about as far off as the measured ones are large. Against films' etch rates it's 27 kJ/mol (30%) off for Si, Ge and their compounds, and 44 (54%) too low for metals' oxides. It orders only 24 of 35 clear pairs of films rightly, and wrongly makes nitride faster than silica in dilute HF, and Ge slower than Si in H₂O₂.", {"for": ["Sn(OH)₃–OSn(OH)₃", "Ti(OH)₃–OTi(OH)₃", "Zr(OH)₃–OZr(OH)₃", "Hf(OH)₃–OHf(OH)₃"], "about": "A metal starts with at most four neighbours here, fewer than it has in many solids, and so may react far more easily than its film. Its levels include its uptake of water, which is taken to be fast, so they aren't like for like with a nonmetal's. It can take up only the case's own few waters, which it shares with any second metal, so it may still have too few."}], "members": [{"member": "Ge(OH)₃–OGe(OH)₃", "note": "Associative. Its record lists a doubt.", "ωB97M-V": 54.0, "PBE0-D3(BJ)": 49.3, "r²SCAN-D4": 43.1, "LC-ωPBE-D3(BJ)": 59.7, "ωB97M-V in C-PCM": 69.6}, {"member": "Sn(OH)₃–OSn(OH)₃", "note": "Binding first. Its record lists a doubt.", "ωB97M-V": 54.9, "PBE0-D3(BJ)": 53.4, "r²SCAN-D4": 57.1, "LC-ωPBE-D3(BJ)": 60.0, "ωB97M-V in C-PCM": 51.6}, {"member": "Ti(OH)₃–OTi(OH)₃", "note": "Binding first.", "ωB97M-V": 51.0, "PBE0-D3(BJ)": 57.1, "r²SCAN-D4": 57.5, "LC-ωPBE-D3(BJ)": 50.0, "ωB97M-V in C-PCM": 56.9}, {"member": "Zr(OH)₃–OZr(OH)₃", "note": "Binding first. Its record lists a doubt.", "ωB97M-V": 50.4, "PBE0-D3(BJ)": 48.9, "r²SCAN-D4": 47.3, "LC-ωPBE-D3(BJ)": 50.3, "ωB97M-V in C-PCM": 60.1}, {"member": "Hf(OH)₃–OHf(OH)₃", "note": "Binding first.", "ωB97M-V": 53.4, "PBE0-D3(BJ)": 57.9, "r²SCAN-D4": 53.2, "LC-ωPBE-D3(BJ)": 54.0, "ωB97M-V in C-PCM": 54.5}], "agreement": {"margin": 4.0, "all methods": {"on_each_member's_sign": {"agree": 5, "disagree": 0}, "on_each_pair's_order": {"agree": 0, "disagree": 8, "too_close_to_tell": 2}}, "PBE0-D3(BJ) against ωB97M-V": {"on_each_member's_sign": {"agree": 5, "disagree": 0}, "on_each_pair's_order": {"agree": 1, "disagree": 0, "too_close_to_tell": 9}, "mean_difference": 0.58, "mean_absolute_difference_as_percent_of_the_mean_size": 6.9, "mean_absolute_difference_in_changes_between_members_as_percent_of_their_mean_size": null}, "r²SCAN-D4 against ωB97M-V": {"on_each_member's_sign": {"agree": 5, "disagree": 0}, "on_each_pair's_order": {"agree": 1, "disagree": 0, "too_close_to_tell": 9}, "mean_difference": -1.1, "mean_absolute_difference_as_percent_of_the_mean_size": 8.7, "mean_absolute_difference_in_changes_between_members_as_percent_of_their_mean_size": null}, "LC-ωPBE-D3(BJ) against ωB97M-V": {"on_each_member's_sign": {"agree": 5, "disagree": 0}, "on_each_pair's_order": {"agree": 1, "disagree": 0, "too_close_to_tell": 9}, "mean_difference": 2.06, "mean_absolute_difference_as_percent_of_the_mean_size": 4.7, "mean_absolute_difference_in_changes_between_members_as_percent_of_their_mean_size": null}, "ωB97M-V in C-PCM against ωB97M-V": {"on_each_member's_sign": {"agree": 5, "disagree": 0}, "on_each_pair's_order": {"agree": 0, "disagree": 1, "too_close_to_tell": 9}, "mean_difference": 5.8, "mean_absolute_difference_as_percent_of_the_mean_size": 13.5, "mean_absolute_difference_in_changes_between_members_as_percent_of_their_mean_size": null}}}, {"quantity": "the path's highest free energy above the separate reactants at 25 °C, in kJ/mol", "methods_and_checks": ["Each cluster is a free molecule, whose name gives the bond that breaks after a dash, or as atoms 1 and 2 of its SMILES, and one step's rate isn't a film's etch rate. The functionals' values are def2-TZVPD single points by PySCF 2.15.1, in SMD water unless another continuum is named, on B3LYP-D4's structures, which a learned potential proposed, and with B3LYP-D4's vibrations. Any CCSD(T) is Psi4 1.11's DLPNO, with MP2's correction to the basis limit and ωB97M-V's solvation. The separate reactants are the cluster alone, and the etchant with its waters, each at 1 mol/L but for water, which is pure. Every method's barrier is along the path whose top is the lowest found by ωB97M-V, though it may start from a minimum beside that path, and every method's highest free energy is on that same path, which needn't be the lowest by the other methods. These calculations missed their check against measurements. ωB97M-V's barriers are 13 kJ/mol (17%) off on average for molecules in water, and order 49 of 53 clearly different pairs rightly, but its differences are about as far off as the measured ones are large. Against films' etch rates it's 27 kJ/mol (30%) off for Si, Ge and their compounds, and 44 (54%) too low for metals' oxides. It orders only 24 of 35 clear pairs of films rightly, and wrongly makes nitride faster than silica in dilute HF, and Ge slower than Si in H₂O₂.", {"for": ["Sn(OH)₃–OSn(OH)₃", "Ti(OH)₃–OTi(OH)₃", "Zr(OH)₃–OZr(OH)₃", "Hf(OH)₃–OHf(OH)₃"], "about": "A metal starts with at most four neighbours here, fewer than it has in many solids, and so may react far more easily than its film. Its levels include its uptake of water, which is taken to be fast, so they aren't like for like with a nonmetal's. It can take up only the case's own few waters, which it shares with any second metal, so it may still have too few."}], "members": [{"member": "Ge(OH)₃–OGe(OH)₃", "ωB97M-V": 54.0, "PBE0-D3(BJ)": 49.3, "r²SCAN-D4": 43.1, "LC-ωPBE-D3(BJ)": 59.7, "ωB97M-V in C-PCM": 69.6}, {"member": "Sn(OH)₃–OSn(OH)₃", "ωB97M-V": -74.3, "PBE0-D3(BJ)": -62.7, "r²SCAN-D4": -90.7, "LC-ωPBE-D3(BJ)": -74.1, "ωB97M-V in C-PCM": -65.9}, {"member": "Ti(OH)₃–OTi(OH)₃", "ωB97M-V": 7.4, "PBE0-D3(BJ)": 5.3, "r²SCAN-D4": -3.1, "LC-ωPBE-D3(BJ)": 7.6, "ωB97M-V in C-PCM": 9.6}, {"member": "Zr(OH)₃–OZr(OH)₃", "ωB97M-V": -86.4, "PBE0-D3(BJ)": -72.6, "r²SCAN-D4": -87.4, "LC-ωPBE-D3(BJ)": -87.5, "ωB97M-V in C-PCM": -91.7}, {"member": "Hf(OH)₃–OHf(OH)₃", "ωB97M-V": -108.2, "PBE0-D3(BJ)": -87.4, "r²SCAN-D4": -104.5, "LC-ωPBE-D3(BJ)": -108.0, "ωB97M-V in C-PCM": -118.1}], "agreement": {"margin": 4.0, "all methods": {"on_each_member's_sign": {"agree": 4, "disagree": 0, "too_close_to_tell": 1}, "on_each_pair's_order": {"agree": 9, "disagree": 0, "too_close_to_tell": 1}}, "PBE0-D3(BJ) against ωB97M-V": {"on_each_member's_sign": {"agree": 5, "disagree": 0}, "on_each_pair's_order": {"agree": 10, "disagree": 0}, "mean_difference": 7.88, "mean_absolute_difference_as_percent_of_the_mean_size": 16.0, "mean_absolute_difference_in_changes_between_members_as_percent_of_their_mean_size": 16.0}, "r²SCAN-D4 against ωB97M-V": {"on_each_member's_sign": {"agree": 4, "disagree": 0, "too_close_to_tell": 1}, "on_each_pair's_order": {"agree": 9, "disagree": 0, "too_close_to_tell": 1}, "mean_difference": -7.02, "mean_absolute_difference_as_percent_of_the_mean_size": 12.9, "mean_absolute_difference_in_changes_between_members_as_percent_of_their_mean_size": 12.0}, "LC-ωPBE-D3(BJ) against ωB97M-V": {"on_each_member's_sign": {"agree": 5, "disagree": 0}, "on_each_pair's_order": {"agree": 10, "disagree": 0}, "mean_difference": 1.04, "mean_absolute_difference_as_percent_of_the_mean_size": 2.2, "mean_absolute_difference_in_changes_between_members_as_percent_of_their_mean_size": 3.3}, "ωB97M-V in C-PCM against ωB97M-V": {"on_each_member's_sign": {"agree": 5, "disagree": 0}, "on_each_pair's_order": {"agree": 10, "disagree": 0}, "mean_difference": 2.2, "mean_absolute_difference_as_percent_of_the_mean_size": 12.5, "mean_absolute_difference_in_changes_between_members_as_percent_of_their_mean_size": 15.5}}}, {"quantity": "the free energy of the whole reaction with the neutral reagent, between separate molecules with no explicit water at 25 °C, in kJ/mol", "methods_and_checks": ["Each cluster is a free molecule, whose name gives the bond that breaks after a dash, or as atoms 1 and 2 of its SMILES, and one step's rate isn't a film's etch rate. The functionals' values are def2-TZVPD single points by PySCF 2.15.1, in SMD water unless another continuum is named, on B3LYP-D4's structures, which a learned potential proposed, and with B3LYP-D4's vibrations. Any CCSD(T) is Psi4 1.11's DLPNO, with MP2's correction to the basis limit and ωB97M-V's solvation. The separate reactants are the cluster alone, and the etchant with its waters, each at 1 mol/L but for water, which is pure.", "Against eight measured equilibria, ωB97M-V's net reactions are 28 kJ/mol (109%) too favourable for the four in which HF replaces a borate's OH, and 6 (47%) off on average for the rest."], "members": [{"member": "Ge(OH)₃–OGe(OH)₃", "ωB97M-V": 3.7, "PBE0-D3(BJ)": 5.3, "r²SCAN-D4": 2.7, "LC-ωPBE-D3(BJ)": 5.7, "CCSD(T)": 10.3, "ωB97M-V in C-PCM": 4.4}, {"member": "Sn(OH)₃–OSn(OH)₃", "ωB97M-V": -14.2, "PBE0-D3(BJ)": -14.0, "r²SCAN-D4": -15.6, "LC-ωPBE-D3(BJ)": -13.2, "CCSD(T)": -9.0, "ωB97M-V in C-PCM": -12.0}, {"member": "Ti(OH)₃–OTi(OH)₃", "ωB97M-V": 8.3, "PBE0-D3(BJ)": 10.1, "r²SCAN-D4": 10.8, "LC-ωPBE-D3(BJ)": 7.5, "CCSD(T)": 21.4, "ωB97M-V in C-PCM": 9.7}, {"member": "Zr(OH)₃–OZr(OH)₃", "ωB97M-V": -3.6, "PBE0-D3(BJ)": -4.2, "r²SCAN-D4": -2.1, "LC-ωPBE-D3(BJ)": -6.5, "CCSD(T)": 3.9, "ωB97M-V in C-PCM": 7.8}, {"member": "Hf(OH)₃–OHf(OH)₃", "ωB97M-V": -2.2, "PBE0-D3(BJ)": -3.9, "r²SCAN-D4": -1.6, "LC-ωPBE-D3(BJ)": -5.6, "CCSD(T)": 4.8, "ωB97M-V in C-PCM": 10.7}], "agreement": {"margin": 4.0, "all methods": {"on_each_member's_sign": {"agree": 2, "disagree": 2, "too_close_to_tell": 1}, "on_each_pair's_order": {"agree": 4, "disagree": 1, "too_close_to_tell": 5}}, "PBE0-D3(BJ) against ωB97M-V": {"on_each_member's_sign": {"agree": 2, "disagree": 0, "too_close_to_tell": 3}, "on_each_pair's_order": {"agree": 9, "disagree": 0, "too_close_to_tell": 1}, "mean_difference": 0.26, "mean_absolute_difference_as_percent_of_the_mean_size": 18.4, "mean_absolute_difference_in_changes_between_members_as_percent_of_their_mean_size": 17.6}, "r²SCAN-D4 against ωB97M-V": {"on_each_member's_sign": {"agree": 2, "disagree": 0, "too_close_to_tell": 3}, "on_each_pair's_order": {"agree": 9, "disagree": 0, "too_close_to_tell": 1}, "mean_difference": 0.44, "mean_absolute_difference_as_percent_of_the_mean_size": 21.9, "mean_absolute_difference_in_changes_between_members_as_percent_of_their_mean_size": 19.7}, "LC-ωPBE-D3(BJ) against ωB97M-V": {"on_each_member's_sign": {"agree": 2, "disagree": 0, "too_close_to_tell": 3}, "on_each_pair's_order": {"agree": 8, "disagree": 0, "too_close_to_tell": 2}, "mean_difference": -0.82, "mean_absolute_difference_as_percent_of_the_mean_size": 31.6, "mean_absolute_difference_in_changes_between_members_as_percent_of_their_mean_size": 28.1}, "CCSD(T) against ωB97M-V": {"on_each_member's_sign": {"agree": 2, "disagree": 0, "too_close_to_tell": 3}, "on_each_pair's_order": {"agree": 9, "disagree": 0, "too_close_to_tell": 1}, "mean_difference": 7.88, "mean_absolute_difference_as_percent_of_the_mean_size": 123.1, "mean_absolute_difference_in_changes_between_members_as_percent_of_their_mean_size": 31.9}, "ωB97M-V in C-PCM against ωB97M-V": {"on_each_member's_sign": {"agree": 2, "disagree": 0, "too_close_to_tell": 3}, "on_each_pair's_order": {"agree": 5, "disagree": 1, "too_close_to_tell": 4}, "mean_difference": 5.72, "mean_absolute_difference_as_percent_of_the_mean_size": 89.4, "mean_absolute_difference_in_changes_between_members_as_percent_of_their_mean_size": 65.8}}}]}